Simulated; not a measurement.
{"formula": "K3Tl3CrBr8", "space_group": "C2/m", "property": "electric field gradients and quadrupole couplings", "method": {"name": "r²SCAN+U+rVV10 (U = 1 eV on Cr)", "program": "dft", "known_error": "In our tests on 74 crystals, none a known magnet or with a U, 83 quadrupole couplings lay typically 10% from the measured ones, but small ones can be far off, and in four salts with nearly degenerate d orbitals Fe's Mössbauer splittings were mostly 1.6 to 3 times too large."}, "notes": ["The gradients are for atoms at rest. Vzz is the tensor's principal value of largest size. A coupling is the size of eQVzz/h, for the isotope's tabulated quadrupole moment Q (Stone, IAEA, INDC(NDS)-0833, 2021). A site's number counts its element's sites in the structure's order.", "Spin–orbit coupling is left out, which can move the gradients at and beside Tl. In our tests it moved some heavy elements' by next to nothing, and Bi's in Bi₂Se₃ by over half.", "We haven't compared a gradient at Tl1 and Tl2 with measurement, so the known error doesn't cover it.", "The gradients are those of the magnetic state, whose order, uneven filling of the orbitals or slight distortion can give a site a gradient or an asymmetry that the structure's symmetry forbids. Where it makes a site's atoms differ, the largest is given. An NQR line leaves out the hyperfine field of that order, which would split it.", "The remaining notes are on the crystal's structure and ground state.", "In our tests on five chlorides and bromides, the gap in r²SCAN with a U was up to 1.5 eV too narrow.", "r²SCAN+U+rVV10 can choose the wrong magnetic order, or give one to a crystal that really has none.", "With a U, an order of the d orbitals can distort a crystal far more than it really does."], "caution": "Some of these results are doubtful; see the notes after them.", "structure": {"cell": {"a": 15.812, "b": 9.115, "c": 9.228, "beta": 124.68}, "sites": [["K", "2a", 0, 0, 0], ["K", "4e", 0.25, 0.25, 0], ["Tl", "2d", 0, 0.5, 0.5], ["Tl", "4f", 0.25, 0.25, 0.5], ["Cr", "2b", 0, 0.5, 0], ["Br", "4i", 0.2475, 0, 0.2418], ["Br", "4i", 0.2664, 0, 0.7695], ["Br", "8j", 0.0018, 0.2981, 0.8029]], "relaxed_in": "r²SCAN+U+rVV10 (U = 1 eV on Cr)", "starting_structure": "a calculated one from the Alexandria database"}, "values": {"sites": {"K1": {"Vzz_1e21_V_per_m2": 1.53, "asymmetry": 0.31, "isotope": "39K", "quadrupole_coupling_size_MHz": 2.23, "highest_NQR_line_MHz": 1.13}, "K2": {"Vzz_1e21_V_per_m2": 1.15, "asymmetry": 0.67, "isotope": "39K", "quadrupole_coupling_size_MHz": 1.67, "highest_NQR_line_MHz": 0.897}, "Tl1": {"Vzz_1e21_V_per_m2": 8.98, "asymmetry": 0.33}, "Tl2": {"Vzz_1e21_V_per_m2": 6.99, "asymmetry": 0.9}, "Cr": {"Vzz_1e21_V_per_m2": -7.42, "asymmetry": 0.01, "isotope": "53Cr", "quadrupole_coupling_size_MHz": 26.9, "highest_NQR_line_MHz": 13.5}, "Br1": {"Vzz_1e21_V_per_m2": 1.35, "asymmetry": 0.52, "Vzz_axis": "at 77° to its shortest bond (to K)", "isotope": "79Br", "quadrupole_coupling_size_MHz": 10.1, "highest_NQR_line_MHz": 5.26}, "Br2": {"Vzz_1e21_V_per_m2": 1.69, "asymmetry": 0.37, "Vzz_axis": "at 21° to its shortest bond (to Cr)", "isotope": "79Br", "quadrupole_coupling_size_MHz": 12.6, "highest_NQR_line_MHz": 6.44}, "Br3": {"Vzz_1e21_V_per_m2": 13.3, "asymmetry": 0.07, "Vzz_axis": "towards a neighbouring Cr", "isotope": "79Br", "quadrupole_coupling_size_MHz": 99.1, "highest_NQR_line_MHz": 49.6}}}, "ground_state": {"method": "r²SCAN+U+rVV10", "program": "dft", "energy_above_hull_meV_per_atom": 48, "magnetic_order": "ferromagnetic", "kind_of_order_is_decided_in_this_method": false}, "notes_on_the_results": {"notes": ["By Löwdin's projections, Br1's p orbital along the axis of Vzz holds 1.85 electrons, and the two across it 1.86 each on average; Br2's p orbital along the axis of Vzz holds 1.88 electrons, and the two across it 1.86 each on average; Br3's p orbital along the axis of Vzz holds 1.78 electrons, and the two across it 1.87 each on average. These counts move charge from anions to cations, so they compare only between sites with like neighbours, and to about 0.03 electron. In our tests an imbalance of under 0.2 electron followed the gradient poorly.", "Where the asymmetry is near 1, Vzz's sign and axis say little.", "The remaining notes are on the crystal's structure and ground state.", "The crystal's relaxation began in space group R-3m with 15 atoms in the primitive cell, and didn't keep that symmetry.", "The magnetic order is undecided, since the lowest states are too close to rank with confidence. The spins lie 9.1 Å or more apart and hardly couple, so they would be paramagnetic at all but the lowest temperatures.", "The gap depends on the order: in r²SCAN+U+rVV10 and on the same k-points, another state, with opposed spins and no net moment, has a gap that is 0.10 eV wider.", "The electrons with a U may settle in several states, and this is the lowest that a search found in this cell."]}, "run_times": {"this_property": ["r²SCAN+U+rVV10 single point with electric field gradients (15 atoms, 4×4×4 k-mesh, spin-polarised): 61 s on 16 vCPUs (Intel Xeon).", "r²SCAN+U+rVV10 single point (15 atoms, 4×4×4 k-mesh, spin-polarised): 53 s on 16 vCPUs (Intel Xeon).", "Together these used 30 vCPU-minutes."]}}